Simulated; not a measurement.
{"formula": "Ti4ZnBi2", "space_group": "I4/mcm", "property": "magnetic ordering temperature, exchange couplings and magnons", "method": {"name": "r²SCAN linear response, with a classical Monte Carlo", "program": "The DFT code and UppASD 6.0.2"}, "notes": ["The spins are turned slightly, with all the electrons free to relax, and the energy is mapped on E = −Σ J e·e over pairs of unit vectors, so a positive J favours parallel spins.", "The Curie–Weiss temperature is much rougher than an ordering temperature, and can have the wrong sign where couplings compete.", "A coupling's neighbours are the number of such pairs that an atom of its first site has, on average.", "The values leave out spin–orbit coupling.", "The remaining notes are on the crystal's structure and ground state.", "r²SCAN can give a metal moments that are too large, or that the real one lacks, and can choose the wrong order."], "caution": "Some of these results are doubtful; see the notes after them.", "values": {"curie_temperature_K": 279, "mean_field_temperature_K": 424, "curie_weiss_temperature_K": 424, "model_keeps_the_order": true, "magnon_bandwidth_meV": 335, "mean_spins_with_what_they_induce_μB": {"Ti": 1.24}, "chief_couplings": [{"pair": "Ti–Ti", "distance_Å": 3.08, "neighbours": 2, "J_meV": 20.7}, {"pair": "Ti–Ti", "distance_Å": 3.11, "neighbours": 3, "J_meV": 20.9}, {"pair": "Ti–Ti", "distance_Å": 3.36, "neighbours": 2, "J_meV": -2.3}, {"pair": "Ti–Ti", "distance_Å": 4.76, "neighbours": 1, "J_meV": 8.9}, {"pair": "Ti–Ti", "distance_Å": 5.05, "neighbours": 2, "J_meV": 3.4}, {"pair": "Ti–Ti", "distance_Å": 5.24, "neighbours": 4, "J_meV": 3.4}, {"pair": "Ti–Ti", "distance_Å": 6.35, "neighbours": 2, "J_meV": -2.9}]}, "structure": {"cell": {"a": 10.629, "c": 5.008}, "sites": [["Ti", "16k", 0.0869, 0.2062, 0], ["Zn", "4a", 0, 0, 0.25], ["Bi", "8h", 0.1403, 0.6403, 0]], "relaxed_in": "r²SCAN", "starting_structure": "a calculated one, made by putting other elements into a structure from the Materials Project or the Crystallography Open Database and relaxing it with the learned potential PET-OMat"}, "ground_state": {"method": "r²SCAN", "program": "dft", "energy_above_hull_meV_per_atom": 0, "magnetic_order": "ferromagnetic"}, "notes_on_the_results": {"notes": ["In this calculation it is a metal.", "All of one atom's couplings add up to: Ti +110 meV. The model fades them out between 12 and 24 Å, and each sum is of the faded ones, though the chief couplings are given whole.", "In the model this order is stable against every small turn, so no spiral, canting or other order lies lower.", "Couplings that oppose this order cancel 37% of those that favour it. The Monte Carlo's figure is sensitive to errors in that share.", "The magnons are from linear spin-wave theory without anisotropy, and the stiffness D of ħω = Dq² is 262 meV Å², the geometric mean of three principal values that run from 160 to 340. That is an exchange stiffness A of 3.7 pJ/m. But the long waves depend too much on distant couplings for that to be given as a value. The higher magnons would be broadened by the electrons' spin flips.", "The response is on a k-mesh of 360 points, with a smearing of 0.1 eV.", "A metal's distant couplings converge slowly. In our test on 142 metals of up to 16 atoms, by the force theorem, a k-mesh 1.5 times as fine, with the couplings faded out by 36 Å, changed the mean-field temperature by a median 1%. It changed those stiffnesses and magnon speeds that we would give as values by a median 3%, and one in ten by over 14%, and it reversed the order's stability against small turns in 9 of the metals."]}, "run_times": {"this_property": ["r²SCAN single point (14 atoms, 48 k-points, spin-polarised, light settings): 15 s on 4 vCPUs (AMD EPYC).", "r²SCAN single point with exchange couplings (14 atoms, 360 k-points, spin-polarised): 34 min on 16 vCPUs (Intel Xeon).", "UppASD, classical Heisenberg Monte Carlo temperature scan with the model's ground state and spin waves (8 spins and 6,616 couplings per cell, supercells of some thousands of spins): 6.0 min on 4 vCPUs (AMD EPYC).", "Together these used 9.4 vCPU-hours."]}}